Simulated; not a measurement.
{"formula": "NaUGeO5", "space_group": "C2/c", "property": "effective masses", "method": {"name": "r²SCAN+U without spin–orbit coupling or phonons, as the bare bands' conductivity masses, averaged over each edge's carriers at 300 K", "program": "The DFT code and BoltzTraP2 26.3.1"}, "notes": ["A carrier's mass is the harmonic mean over directions.", "The distance to the next band is the least at one k-point, among the states within 0.1 eV of the edge.", "The moments are held in their order, which a real crystal may have lost at 300 K. Another order, even of nearly the same energy, can halve or double a heavy mass.", "Values are capped at 50 mₑ. A heavier mass is only rough, and the interpolation's noise can make it far too light.", "These masses can depend strongly on the U, and with the same U two codes differed by a quarter in one of our tests. Real carriers in such a crystal may hop as small polarons, which are left out.", "In reality an actinide's 5f bands are much changed by spin–orbit coupling and by correlation, which are left out, so the figures for any edge that is made of them are only a rough guide.", "Coordinates of k are in the reciprocal axes of the conventional cell.", "The remaining notes are on the crystal's structure and ground state.", "The ground state's moments on uranium are the spins alone, without the orbital moments that spin–orbit coupling brings. The real moments on uranium, and their order, may be quite different, or they may vanish.", "In our tests on UO₂, CeO₂ and CeF₃, the gap in r²SCAN+U was about 1 to 3 eV too narrow (against the measured gaps in Chen and Kaltsoyannis, J. Phys. Chem. C 126, 11426, 2022; Lukens et al., Chemical Science, 2023; and Itoh et al., Journal of Luminescence, 2009).", "With spin–orbit coupling a gap in r²SCAN+U is usually too narrow, so it needn't be nearer the real one than the gap without.", "r²SCAN+U can choose the wrong magnetic order, or give one to a crystal that really has none."], "caution": "Some of these results are doubtful; see the notes after them.", "structure": {"cell": {"a": 7.099, "b": 9.297, "c": 7.845, "beta": 114.08}, "sites": [["Na", "4e", 0, 0.334, 0.25], ["U", "4a", 0, 0, 0], ["Ge", "4e", 0, 0.68, 0.25], ["O", "4e", 0, 0.0819, 0.25], ["O", "8f", 0.107, 0.2101, 0.6303], ["O", "8f", 0.1814, 0.4365, 0.9086]], "relaxed_in": "r²SCAN+U (U = 1 eV on uranium)", "starting_structure": "a calculated one from the Alexandria database"}, "values": {"electron_mass_mₑ": 3.8, "electron_masses_by_direction_mₑ": {"along c": 2.3, "along b": 4.5, "normal to the bc plane": 6.9}, "electron_density_of_states_mass_mₑ": 7.9, "effective_density_of_conduction_states_at_300_K_per_cm3": 5.6e+20, "conduction_bottom_at": "zone-boundary point k = (0, 1, 0)", "distance_to_the_next_conduction_band_of_its_spin_eV": 0.0, "hole_mass_mₑ": "over 50", "hole_masses_by_direction_mₑ": {"at 11° from c": "over 50", "along b": "over 50", "at 11° from the normal to the bc plane": "over 50"}, "hole_density_of_states_mass_mₑ": 44, "effective_density_of_valence_states_at_300_K_per_cm3": 7.3e+21, "valence_top_at": "zone-boundary point k = (0, 1, 0.5)", "distance_to_the_next_valence_band_of_its_spin_eV": 1.14}, "ground_state": {"method": "r²SCAN+U", "program": "dft", "energy_above_hull_meV_per_atom": 0, "magnetic_order": "antiferromagnetic"}, "notes_on_the_results": {"notes": ["The valence band comes within 0.02 eV of its top at the zone-boundary point k = (0, 1, 0) too.", "Holes, whose edge lies at the zone-boundary point k = (0, 1, 0.5): 5200 mₑ at 11° from c, 8500 along b and 19000 at 11° from the normal to the bc plane, with a harmonic mean of 8300. Their band comes within 0.02 eV of that edge at the zone-boundary point k = (0, 1, 0), where the gap counts as direct. Their density-of-states mass, with all bands and valleys, is 43.7 mₑ. At the edge's own wavevector, the next band of its spin lies 1.30 eV lower. Among the states within 0.1 eV of the edge, that vertical distance falls to about 1.14 eV.", "HSE06 puts the conduction bottom at Γ, so the electrons' masses may differ from these.", "HSE06 puts the valence top at Γ, so the holes' masses may differ from these."], "on_the_method": {"known_error": "We have no test on magnets or on bands as narrow as its electrons' and holes', whose masses depend strongly on the functional and the U, and whose real carriers often hop as small polarons."}}, "run_times": {"this_property": ["r²SCAN+U single point with band energies, 5 runs (16 atoms, 160 k-points, spin-polarised): from 79 s (bands at 264 k-points) to 2.3 min (bands at 320 k-points) on 16 vCPUs, summing to 9.2 min.", "BoltzTraP2, band interpolation and Boltzmann transport (16 atoms, 16 bands, 658 irreducible k-points): 14 s on 4 vCPUs (AMD EPYC).", "Together these used 2.5 vCPU-hours."]}}